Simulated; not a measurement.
{"formula": "YZrNi4Ga2", "space_group": "P-6m2", "property": "relaxed structure and formation energy", "method": {"name": "r²SCAN", "program": "dft", "known_error": "On alloys and other crystals with few anions or none in our tests, it missed measured formation enthalpies by 0.05 eV per atom and volumes by 1.5% on average. Its competing phases and elements may have used any of our builds. Put on one zero, their energies agreed within 0.13 meV per atom in nine of ten, but about one magnetic run in fifty ended in another state."}, "notes": ["A learned potential took the relaxation's first steps, and DFT finished it. No distortion of lower symmetry was looked for, except any that an order of spins or orbitals brings, so the crystal may be unstable against one.", "The hull is built from a list of measured and predicted phases of these elements, in the same method. Most of those were relaxed by a learned potential and then loosely by DFT, which in a few left the potential's cell as it was.", "In our tests the cohesive energies of 22 transition metals missed by 0.4 eV per atom on average, and a compound carries its elements' errors in proportion.", "The states at the Fermi level are averaged over about 0.1 eV.", "A label such as Ni1 counts that element's sites, in the structure's order.", "Our list of phases has no other structure of this formula, so none was compared."], "structure": {"cell": {"a": 4.086, "c": 8.438}, "sites": [["Y", "1a", 0, 0, 0], ["Zr", "1d", "1/3", "2/3", 0.5], ["Ni", "2g", 0, 0, 0.342], ["Ni", "2h", "1/3", "2/3", 0.1913], ["Ga", "2i", "2/3", "1/3", 0.2603]], "relaxed_in": "r²SCAN", "before_relaxation": {"source": "a calculated one from the Open Quantum Materials Database", "space_group": "P-6m2", "cell": {"a": 4.125, "c": 8.478}, "sites": [["Y", "1a", 0, 0, 0], ["Zr", "1d", "1/3", "2/3", 0.5], ["Ni", "2g", 0, 0, 0.343], ["Ni", "2h", "1/3", "2/3", 0.1884], ["Ga", "2i", "2/3", "1/3", 0.2602]]}}, "values": {"formation_energy_eV_per_atom": -0.566, "energy_above_hull_meV_per_atom": 19, "cohesive_energy_eV_per_atom": 4.83, "band_gap_eV": 0.0, "states_at_fermi_level_per_eV_per_atom": 0.68, "unenhanced_sommerfeld_coefficient_mJ_per_K2_per_mol_of_atoms": 1.6, "density_g_per_cm3": 7.55, "volume_Å3_per_atom": 15.25, "magnetic_order": "none", "dimensions_of_bonding": 3, "is_polar": false, "nearest_neighbours_Å": {"Ni–Ga": 2.43, "Zr–Ni": 2.6, "Y–Ni": 2.86}, "neighbours": {"Y": "8 Ni (6 at 2.86 and 2 at 2.89 Å) and 6 Ga at 3.22 Å", "Zr": "8 Ni (2 at 2.60 and 6 at 2.71 Å) and 6 Ga at 3.11 Å", "Ni1": "3 Ga at 2.46 Å, 4 Ni (1 at 2.67 and 3 at 2.68 Å), 3 Zr at 2.71 Å and 1 Y at 2.89 Å", "Ni2": "3 Ga at 2.43 Å, 1 Zr at 2.60 Å, 3 Ni at 2.68 Å and 3 Y at 2.86 Å", "Ga": "6 Ni (3 at 2.43 and 3 at 2.46 Å), 3 Zr at 3.11 Å and 3 Y at 3.22 Å [distorted icosahedron]"}, "lowest_mixture_of_other_formulas": [{"formula": "Ni2ZrGa", "space_group": "P6_3/mmc", "share_of_atoms": 0.5, "formation_energy_eV_per_atom": -0.606, "structure_is_from": "OQMD"}, {"formula": "YNiGa", "space_group": "Pnma", "share_of_atoms": 0.25, "formation_energy_eV_per_atom": -0.658, "structure_is_from": "the Materials Project"}, {"formula": "YNi4Ga", "space_group": "Cmmm", "share_of_atoms": 0.25, "formation_energy_eV_per_atom": -0.466, "structure_is_by_analogy": true}], "energy_above_that_mixture_meV_per_atom": 19}, "notes_on_the_results": {"notes": ["The formation energy is relative to hcp Y (ferromagnetic in r²SCAN, unlike the real metal; the moments lower that metal by about 40 meV per Y atom), ω-Zr (lower in r²SCAN than its usual form), ferromagnetic fcc Ni and α-Ga.", "The Ni₂ZrGa in the mixture lies 66 meV per atom below a measured form, which is in space group Fm-3m (COD 1522464).", "No lower state came from starting with parallel spins."]}, "run_times": {"relaxation_and_ground_state": ["The learned potential PET-OMat, first guess at the structure, which DFT may not use (8 atoms): 6 s on 4 vCPUs (AMD EPYC).", "r²SCAN single point, 5 runs (8 atoms): from 9 s (405 k-points, light settings) to 22 s (405 k-points, spin-polarised, light settings) on 4 vCPUs (AMD EPYC), summing to 74 s.", "r²SCAN relaxation (8 atoms, 405 k-points, 6 steps): 22 s on 4 vCPUs (AMD EPYC).", "r²SCAN single point with band energies (8 atoms, 500 k-points, bands at 158 k-points): 31 s on 4 vCPUs (AMD EPYC).", "Together these used 8.9 vCPU-minutes."]}}